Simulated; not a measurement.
{"formula": "MnCr2S4", "space_group": "Fd-3m", "property": "relaxed structure and ground state", "method": {"name": "r²SCAN+D3", "program": "dft", "in_general": "The crystal is relaxed with density functional theory in a plane-wave PAW code, using r²SCAN+D3, with spin. That is r²SCAN, a meta-GGA functional, with the D3(BJ) correction for dispersion forces. DFT starts from a learned potential's guess (PET-MAD or PET-OMat) where that lies near the starting structure, and from the starting structure too where the guess goes far. A few collinear magnetic orders are tried wherever a moment survives, and the relaxation keeps the starting symmetry unless such an order lowers it. All this is at 0 K, for perfectly ordered crystals, without zero-point energy, spin–orbit coupling or a Hubbard U. D3 adds an attraction between pairs of atoms, whose strength goes by their elements and their numbers of neighbours. It is used with Becke–Johnson damping and without its three-body term. D4 has one, but its pair terms differ too, since they depend on charges and have other fitted numbers. In the binding between layers, chains or molecules, that difference outweighed the triples in about half of 38 crystals that we compared. For some elements the pairs' strength can change abruptly with the number of neighbours, which put steps of up to 75 meV per atom in the energies of their measured crystals as we scaled the cells. Such steps turned up with Cr, Mn, Fe, Co, Ni, Ge, Mo, Tc, Ru, Pd, In, Sn, W, Re, Tl and Pb, though seldom with some of them."}, "notes": ["The dispersion term of r²SCAN+D3 can change abruptly with an atom's number of neighbours. As we scaled measured crystals' cells, this put steps of up to 53 meV per atom in the energies of some with Cr, and of up to 75 meV per atom in the energies of some with Mn. We didn't check this crystal or its elements' references for such a step. One could make its cell and energy wrong."], "caution": "Some of these results are doubtful; see the notes after them.", "values": {"volume_Å3_per_atom": 18.08, "density_g_per_cm3": 3.77, "formation_energy_eV_per_atom": -1.162, "band_gap_eV": 1.43, "least_direct_gap_eV": 1.47, "magnetic_order": "ferrimagnetic", "net_spin_moment_μB_per_formula_unit": 6.0, "largest_atomic_spin_moment_μB": 4.1}, "structure": {"origin_choice": 2, "cell": {"a": 10.041}, "sites": [["Mn", "8a", 0.125, 0.125, 0.125], ["Cr", "16d", 0.5, 0.5, 0.5], ["S", "32e", 0.2609, 0.2609, 0.2609]], "relaxed_in": "r²SCAN+D3", "starting_structure": "a measured one from the Crystallography Open Database", "before_relaxation": {"space_group": "Fd-3m", "origin_choice": 2, "cell": {"a": 10.11}, "sites": [["Mn", "8a", 0.125, 0.125, 0.125], ["Cr", "16d", 0.5, 0.5, 0.5], ["S", "32e", 0.2613, 0.2613, 0.2613]]}}, "measured": ["Measured at an unlisted temperature: a = 10.110 Å (Raccah et al., Journal of Applied Physics, 1966; COD 9012044). The relaxed volume is 2.0% smaller. In the measured cell, the relaxed fractional coordinates put every atom within 0.01 Å of its measured place."], "notes_on_the_results": {"notes": ["Relaxed MnCr₂S₄: space group Fd-3m, 14 atoms in the primitive cell, 18.08 Å³ per atom, 3.77 g/cm³", "Neighbours: Mn has 4 S at 2.36 Å [MnS₄ tetrahedron]. Cr has 6 S at 2.41 Å [CrS₆ octahedron, angles 85 to 95°]. S has 1 Mn at 2.36 Å and 3 Cr at 2.41 Å. The shortest Cr–Cr distance is 3.55 Å.", "Formation energy: −1.162 eV per atom, from antiferromagnetic δ-Mn (space group Im-3m, not its usual form), antiferromagnetic bcc Cr (space group Im-3m) and orthorhombic S₈ (space group Fddd).", "D3's coefficients for Cr aren't steady in this crystal. As its lengths go from 85% to 102%, their change moves D3's energy by 55 meV per atom, by the program s-dftd3. In our tests of HSE06+D3, crystals in which it moved by over 8 meV per atom typically came out 2% larger in volume than in r²SCAN+rVV10, and others 3% smaller. So this cell and its energy may be false.", "Magnetism: ferrimagnetic, with a net moment of 6.00 μB per formula unit (μ₀M = 0.553 T). Spins are parallel out to 3.55 Å, and opposed in half of the Cr–Mn pairs at 4.16 Å and in all of the Mn–Mn pairs at 4.35 Å. The moments within atomic spheres, whose radii are about 0.4 of each atom's shortest bond and so grow with it, are Mn 4.10 and −4.05; Cr 2.77; S −0.06 μB.", "This is the lowest state found from nine collinear starts. On the structure relaxed from parallel spins, rougher runs with fewer k-points give the states these energies in meV per Mn or Cr atom, by the share of pairs that are opposed: this order (none of Cr–Cr at 3.56 Å, half of Cr–Mn at 4.17 Å and all of Mn–Mn at 4.36 Å), −7.1; Cr opposed to Mn (none of Cr–Cr at 3.56 Å, all of Cr–Mn at 4.17 Å and none of Mn–Mn at 4.36 Å), −0.6; parallel, 0. With each relaxed and with the full k-points, this state lies 8.6 meV per Mn or Cr atom below parallel spins. The list leaves out further states, from +9.6 up.", "Band gap (r²SCAN+D3): 1.43 eV, indirect, from W to X. Both edges belong to the majority spin. The least direct gap within one spin is 1.47 eV, at X."], "on_the_method": {"caveats": ["D3's coefficients for Cr aren't steady in this crystal. As its lengths go from 85% to 102%, their change moves D3's energy by 55 meV per atom, by the program s-dftd3. In our tests of HSE06+D3, crystals in which it moved by over 8 meV per atom typically came out 2% larger in volume than in r²SCAN+rVV10, and others 3% smaller. So this cell and its energy may be false.", "D3's coefficients change steeply with this crystal's size, which may have given it a false cell, energy, modulus or magnetic order."]}}, "run_times": {"this_calculation": ["r²SCAN+D3 single point, 13 runs (spin-polarised): from 4 s (14 atoms, 3×3×3 k-mesh, light settings) to 17 s (14 atoms, 6×6×6 k-mesh) on 4 vCPUs (AMD EPYC), summing to 99 s.", "r²SCAN+D3 relaxation, 4 runs (14 atoms, 4×4×4 k-mesh, spin-polarised): from 7 s (2 steps) to 18 s (5 steps) on 4 vCPUs (AMD EPYC), summing to 47 s.", "r²SCAN+D3 single point with band energies, 2 runs (14 atoms, 6×6×6 k-mesh, spin-polarised): 9 s (bands at 15 k-points) and 17 s (bands at 21 k-points) on 16 vCPUs.", "s-dftd3, D3 dispersion energies at several volumes (14 atoms): 1 s on 4 vCPUs (AMD EPYC).", "Together these used 17 vCPU-minutes."]}}